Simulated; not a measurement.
{"material": "amorphous SiO₂/largely crystalline HfO₂ with an oxide layer of 75% Sc and 25% V", "family": "dipole layers between amorphous silica and largely crystalline hafnia", "design": {"dopant": "V", "codopant": "Sc", "share": 75}, "added_cations_1e14_per_cm2": {"Sc": 5.44, "V": 1.81}, "method": "Learned potentials made this structure. NEP89 quenched the two films, and PET-MAD relaxed them, and then, with every mass set to 25 u, melted the middle of the stack at 5000 K, held it at 3200 K for 4.5 ps, cooled it to 1400 K in 9 ps and then to 100 K, and relaxed it. r²SCAN at 500 eV (PAW, Γ point, dipole correction) then relaxed it for up to 12 steps, towards 0.12 eV/Å. Atoms tagged 0 stayed where the potentials put them, and those tagged 2 moved as one body. The undoped stacks' and crystalline oxides' values were calculated beforehand in the DFT code, with the same PAW files. A threshold shift is the vacuum step of a blank, which is the same stack with a layer of HfO₂, less this stack's.", "check_against_measurements": "This method missed its check: for six elements, differences between mean shifts were 0.32 V off, where 0.25 was allowed and predicting no change gives 0.44. That supports a large change's direction, and not its size. The other quantities are unchecked. Measured with Sc alone, in other stacks: −0.05 V for a whole film of its oxide, with fixed charge taken out (Adachi et al., ECS Transactions 11(4), 157, 2007). No measured shift was compared for V.", "limits": "There is no silicon channel, gate metal or fixed charge, and the layer was put at the interface by hand. The potentials have no explicit long-range electrostatics. PET-MAD's energies favour large dipoles more than r²SCAN's do, so it probably exaggerates differences between layers. The slab's free faces can set its gap. The melt's height is fixed by an assumed volume for each oxide, which the added thickness mostly repeats.", "note": "This is one small glass. Its step scatters from glass to glass by 0.6 to 1.2 V, depending on the layer, so only the mean of many is a prediction. A state's shares are as the DFT code divides it among the atoms, and another division would give other shares.", "zero_of_the_shifts": "The blank only adds HfO₂ to HfO₂, which should shift nothing, yet its vacuum step lies 0.26 ± 0.05 V from that of the stack with no layer, for an unknown cause. So the zero of these shifts is unsure by about that much, and those from the blank were mostly more negative than the measured ones. This layer's mean shift is negative from the blank and positive from the stack with no layer, so the calculation doesn't show which way it moves a threshold.", "threshold_shift_of_all_cells_V": {"mean": -0.195, "standard_error": 0.083, "cells": 126, "mean_from_the_stack_with_no_layer": 0.074}, "r2SCAN": {"vacuum_step_hafnia_less_silica_eV": -1.733, "slab_gap_eV": 2.078, "highest_filled_state_shares": {"O": 0.96, "Si": 0.04, "Hf": 0.0, "Sc": 0.0, "V": 0.0}, "lowest_empty_state_shares": {"O": 0.25, "Si": 0.0, "Hf": 0.03, "Sc": 0.02, "V": 0.69}, "threshold_shift_V": 0.149, "largest_force_left_eV_per_angstrom": 0.104, "dopants": {"Sc": {"effective_coordination_number": 4.87, "oxygen_bond_angstrom": 2.075, "share_of_its_oxygens_on_Si": 0.35, "share_of_its_oxygens_on_Hf": 0.69}, "V": {"effective_coordination_number": 3.9, "oxygen_bond_angstrom": 1.743, "share_of_its_oxygens_on_Si": 0.11, "share_of_its_oxygens_on_Hf": 0.56}}, "Si_O_Si_bridges": 43, "oxygens_on_one_Si": 11, "O_O_bonds": 0}, "structure_from_the_learned_potentials": {"cell_angstrom": [10.5, 10.5, 29.0], "elements": "O O Si O O O O Si O O O Si O O O Si O Si Si O O O O O O O Si O Si Si O O O Si O O Si O Si O Si O O O O Si O O Si O Si O O O O Si O O Si O O Si Si O O Si Si O Si Si O O O Hf O Hf O Hf Hf Hf Hf Hf O O O O O Hf O O O O O O O Hf O Hf O Hf O Hf O O Hf O Hf O Hf O O O Hf O O O O Hf O O O O O Hf O Hf Hf O O O Hf O Hf O O O O Hf O Hf O O O O O O O Sc O O O O O Sc O Sc O O O Sc O Sc V V O Sc", "tags": "0111011001111001111101001101100101010000011001100000110001111011000011011112221212222212111212112221222111221211112221221212112112111111222221211111111111111111111111", "positions_angstrom": [[8.967, 6.445, 8.268], [7.676, 8.93, 13.036], [4.928, 0.95, 16.046], [4.921, 6.701, 9.923], [9.405, 0.626, 8.154], [0.097, 4.86, 12.89], [9.373, 5.036, 10.47], [9.169, 3.607, 6.399], [5.308, 5.463, 5.44], [6.008, 3.015, 12.874], [6.147, 7.082, 12.254], [9.214, 5.185, 12.096], [2.031, 5.914, 14.385], [7.286, 8.563, 8.031], [1.901, 3.538, 7.681], [9.259, 1.578, 11.896], [5.101, 0.058, 11.367], [2.046, 4.303, 9.092], [8.865, 10.436, 9.511], [2.884, 9.726, 9.929], [4.008, 9.13, 7.52], [3.618, 4.689, 9.21], [6.119, 5.39, 7.872], [0.86, 5.498, 8.941], [5.968, 2.422, 10.486], [8.306, 2.516, 10.997], [3.455, 10.267, 8.516], [8.03, 4.237, 12.613], [3.496, 10.189, 11.379], [6.698, 5.622, 6.321], [3.082, 10.198, 5.358], [9.557, 0.314, 10.923], [2.336, 0.606, 7.692], [7.651, 7.68, 12.02], [7.866, 4.524, 5.974], [0.249, 2.14, 12.223], [9.377, 0.523, 6.527], [7.292, 7.122, 5.965], [1.704, 3.716, 6.078], [3.676, 7.601, 5.225], [1.979, 0.696, 6.097], [3.773, 10.366, 16.265], [8.868, 6.716, 12.494], [3.804, 6.419, 7.405], [4.608, 0.813, 9.038], [1.757, 2.447, 11.77], [7.243, 0.183, 9.695], [8.884, 2.026, 6.074], [8.414, 7.812, 8.942], [9.402, 3.874, 7.984], [4.685, 5.792, 8.596], [0.396, 0.261, 5.949], [0.9, 3.815, 15.387], [4.749, 2.03, 14.839], [2.661, 4.949, 5.515], [9.754, 5.168, 8.889], [0.123, 4.007, 5.716], [2.273, 3.461, 13.065], [6.947, 3.396, 11.474], [6.319, 4.797, 10.864], [7.723, 7.659, 10.401], [7.172, 8.71, 6.397], [1.234, 4.521, 13.956], [1.785, 3.314, 10.39], [8.358, 9.813, 6.028], [4.127, 9.036, 5.904], [3.829, 6.07, 5.822], [2.122, 2.226, 5.521], [5.364, 5.999, 11.338], [5.818, 0.88, 10.126], [5.762, 9.239, 5.731], [9.507, 8.942, 9.231], [7.424, 2.942, 15.89], [3.824, 3.184, 18.294], [2.112, 9.699, 18.064], [3.866, 9.449, 22.24], [0.365, 5.568, 23.72], [2.113, 1.613, 23.344], [1.698, 6.245, 16.478], [7.362, 4.205, 22.25], [5.642, 5.824, 19.62], [2.114, 6.865, 23.348], [9.104, 5.615, 21.769], [7.366, 8.013, 23.775], [9.102, 0.364, 21.757], [0.364, 8.011, 23.771], [3.862, 9.717, 20.086], [0.364, 4.202, 22.246], [5.229, 1.804, 17.44], [7.366, 9.844, 20.144], [7.205, 1.788, 19.318], [5.617, 8.335, 21.96], [0.402, 1.569, 19.868], [2.113, 5.614, 21.765], [1.288, 6.933, 18.476], [2.181, 5.634, 19.672], [7.362, 2.76, 23.773], [7.364, 9.451, 22.241], [9.11, 3.089, 21.957], [8.914, 5.708, 19.707], [9.113, 8.335, 21.957], [0.363, 9.45, 22.242], [7.358, 0.318, 23.715], [0.3, 4.846, 20.078], [5.283, 6.191, 16.203], [3.855, 4.36, 20.037], [9.11, 1.614, 23.343], [5.612, 3.088, 21.959], [0.239, 8.698, 18.316], [5.615, 5.617, 21.767], [10.056, 6.17, 15.912], [1.019, 0.564, 15.76], [7.432, 3.206, 17.841], [4.363, 4.738, 15.313], [3.865, 0.315, 23.714], [2.116, 3.085, 21.954], [0.364, 2.758, 23.766], [9.08, 0.855, 19.58], [5.611, 0.365, 21.755], [3.864, 8.01, 23.771], [7.358, 4.405, 20.051], [2.114, 8.335, 21.956], [8.475, 4.982, 17.808], [5.616, 6.864, 23.353], [5.786, 7.113, 17.979], [6.944, 1.97, 14.322], [5.612, 1.611, 23.344], [2.443, 4.745, 17.792], [3.91, 1.753, 19.731], [0.356, 0.318, 23.713], [5.596, 0.498, 19.626], [5.556, 4.468, 17.965], [2.114, 0.624, 19.616], [3.846, 6.906, 19.69], [3.393, 8.872, 12.291], [0.505, 9.505, 20.121], [7.361, 5.568, 23.731], [9.113, 6.865, 23.353], [3.861, 2.757, 23.773], [3.864, 4.202, 22.248], [2.111, 0.362, 21.761], [2.169, 2.059, 17.877], [3.864, 5.567, 23.722], [3.443, 7.161, 16.693], [2.695, 1.118, 11.793], [5.258, 7.669, 14.8], [7.932, 8.117, 16.369], [7.404, 8.536, 18.551], [9.299, 2.294, 17.861], [6.331, 0.249, 15.402], [7.297, 6.989, 19.98], [0.925, 8.313, 16.389], [4.187, 5.591, 12.419], [4.291, 3.791, 13.66], [7.274, 5.774, 15.674], [0.544, 2.327, 16.756], [8.504, 1.308, 13.317], [5.676, 9.648, 18.175], [9.203, 7.27, 18.357], [6.883, 8.855, 14.801], [2.416, 8.969, 14.552], [3.588, 7.458, 13.548], [2.044, 9.732, 15.958], [8.563, 6.416, 16.579], [9.13, 9.938, 18.181], [4.006, 8.469, 18.387]]}, "structure_after_r2SCAN": {"cell_angstrom": [10.5, 10.5, 29.0], "elements": "O O Si O O O O Si O O O Si O O O Si O Si Si O O O O O O O Si O Si Si O O O Si O O Si O Si O Si O O O O Si O O Si O Si O O O O Si O O Si O O Si Si O O Si Si O Si Si O O O Hf O Hf O Hf Hf Hf Hf Hf O O O O O Hf O O O O O O O Hf O Hf O Hf O Hf O O Hf O Hf O Hf O O O Hf O O O O Hf O O O O O Hf O Hf Hf O O O Hf O Hf O O O O Hf O Hf O O O O O O O Sc O O O O O Sc O Sc O O O Sc O Sc V V O Sc", "tags": "0111011001111001111101001101100101010000011001100000110001111011000011011112221212222212111212112221222111221211112221221212112112111111222221211111111111111111111111", "positions_angstrom": [[8.967, 6.445, 8.268], [7.683, 8.963, 12.911], [4.854, 0.897, 15.838], [4.931, 6.725, 9.905], [9.405, 0.626, 8.154], [0.083, 4.795, 12.782], [9.341, 5.024, 10.443], [9.169, 3.607, 6.399], [5.308, 5.463, 5.44], [6.008, 2.952, 12.718], [6.214, 7.018, 12.251], [9.191, 5.181, 12.055], [1.994, 5.947, 14.199], [7.286, 8.563, 8.031], [1.901, 3.538, 7.681], [9.295, 1.549, 11.862], [5.164, 0.15, 11.362], [2.042, 4.307, 9.083], [8.884, 10.421, 9.499], [2.916, 9.728, 9.939], [4.008, 9.13, 7.52], [3.611, 4.703, 9.222], [6.119, 5.39, 7.872], [0.86, 5.498, 8.941], [6.068, 2.454, 10.313], [8.367, 2.518, 10.974], [3.455, 10.267, 8.516], [7.995, 4.25, 12.567], [3.576, 10.219, 11.359], [6.698, 5.622, 6.321], [3.082, 10.198, 5.358], [9.598, 0.295, 10.893], [2.336, 0.606, 7.692], [7.684, 7.66, 11.976], [7.866, 4.524, 5.974], [0.284, 2.092, 12.215], [9.377, 0.523, 6.527], [7.292, 7.122, 5.965], [1.704, 3.716, 6.078], [3.676, 7.601, 5.225], [1.979, 0.696, 6.097], [3.706, 10.297, 16.022], [8.911, 6.72, 12.467], [3.804, 6.419, 7.405], [4.608, 0.813, 9.038], [1.768, 2.419, 11.721], [7.269, 0.152, 9.692], [8.884, 2.026, 6.074], [8.414, 7.812, 8.942], [9.402, 3.874, 7.984], [4.685, 5.792, 8.596], [0.396, 0.261, 5.949], [0.913, 3.886, 15.29], [4.682, 1.972, 14.633], [2.661, 4.949, 5.515], [9.754, 5.168, 8.889], [0.123, 4.007, 5.716], [2.275, 3.464, 12.983], [6.984, 3.4, 11.375], [6.331, 4.799, 10.786], [7.712, 7.618, 10.371], [7.172, 8.71, 6.397], [1.24, 4.525, 13.831], [1.775, 3.286, 10.351], [8.358, 9.813, 6.028], [4.127, 9.036, 5.904], [3.829, 6.07, 5.822], [2.122, 2.226, 5.521], [5.398, 6.001, 11.298], [5.861, 0.9, 10.069], [5.762, 9.239, 5.731], [9.516, 8.926, 9.233], [7.354, 2.936, 15.697], [3.772, 3.187, 18.06], [2.048, 9.693, 17.813], [3.814, 9.467, 21.981], [0.313, 5.586, 23.461], [2.061, 1.631, 23.084], [1.611, 6.227, 16.278], [7.31, 4.223, 21.991], [5.587, 5.84, 19.383], [2.063, 6.883, 23.089], [9.052, 5.634, 21.509], [7.314, 8.031, 23.515], [9.05, 0.383, 21.498], [0.312, 8.029, 23.511], [3.81, 9.719, 19.822], [0.312, 4.22, 21.986], [5.138, 1.762, 17.226], [7.313, 9.854, 19.886], [7.133, 1.8, 19.09], [5.565, 8.353, 21.7], [0.352, 1.543, 19.574], [2.061, 5.632, 21.505], [1.195, 6.924, 18.26], [2.131, 5.64, 19.424], [7.31, 2.778, 23.513], [7.312, 9.469, 21.981], [9.059, 3.107, 21.697], [8.874, 5.718, 19.445], [9.061, 8.353, 21.697], [0.311, 9.468, 21.982], [7.306, 0.336, 23.455], [0.246, 4.837, 19.834], [5.218, 6.121, 16.026], [3.815, 4.369, 19.8], [9.058, 1.632, 23.083], [5.56, 3.106, 21.699], [0.172, 8.705, 18.063], [5.563, 5.635, 21.507], [9.978, 6.174, 15.637], [0.921, 0.589, 15.572], [7.388, 3.222, 17.632], [4.268, 4.661, 15.178], [3.814, 0.333, 23.454], [2.064, 3.104, 21.694], [0.312, 2.776, 23.506], [9.011, 0.851, 19.32], [5.559, 0.384, 21.495], [3.812, 8.028, 23.511], [7.317, 4.415, 19.789], [2.062, 8.354, 21.697], [8.43, 4.994, 17.553], [5.564, 6.882, 23.094], [5.736, 7.117, 17.745], [6.914, 1.905, 14.164], [5.56, 1.629, 23.084], [2.395, 4.742, 17.58], [3.86, 1.768, 19.512], [0.304, 0.336, 23.454], [5.536, 0.506, 19.363], [5.508, 4.479, 17.728], [2.075, 0.622, 19.358], [3.788, 6.912, 19.416], [3.565, 8.888, 12.25], [0.45, 9.484, 19.873], [7.309, 5.586, 23.471], [9.061, 6.884, 23.093], [3.809, 2.776, 23.513], [3.812, 4.22, 21.988], [2.059, 0.381, 21.501], [2.143, 2.047, 17.65], [3.812, 5.586, 23.463], [3.361, 7.132, 16.458], [2.749, 1.126, 11.777], [5.176, 7.615, 14.66], [7.876, 8.12, 16.158], [7.345, 8.527, 18.299], [9.233, 2.306, 17.662], [6.269, 0.206, 15.237], [7.251, 6.993, 19.74], [0.859, 8.299, 16.157], [4.205, 5.577, 12.349], [4.296, 3.741, 13.505], [7.206, 5.777, 15.421], [0.496, 2.329, 16.588], [8.524, 1.26, 13.261], [5.624, 9.647, 17.92], [9.151, 7.272, 18.106], [6.783, 8.817, 14.615], [2.253, 9.005, 14.288], [3.517, 7.42, 13.453], [1.944, 9.737, 15.712], [8.498, 6.416, 16.326], [9.071, 9.95, 17.917], [3.941, 8.48, 18.106]]}, "run_times": ["melt and quench of 2 cells with the learned potential PET-MAD, 64 runs (166 atoms): 2,687 to 6,491 s each on 4 vCPUs (AMD EPYC, Intel Xeon).", "r²SCAN relaxation, 128 runs (166 atoms): 112 to 1,077 s each on 16 vCPUs (AMD EPYC, Intel Xeon).", "HSE06 single point, 4 runs (166 atoms): 555 to 1,062 s each on 16 vCPUs (AMD EPYC, Intel Xeon)."]}